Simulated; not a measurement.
{"fragment": "NiCp", "formula": "NiC5H5", "covered_by": "Ni*, 18 in the cell, or 15.6 a nm²", "abbreviations": {"Cp": "cyclopentadienyl, C5H5"}, "face": "NiSi₂(111)", "about": "Part of a network of reactions for the thermal atomic layer deposition of NiSi2 on itself. The slab was cut from the crystal at rev-vdW-DF2's lattice (a = 5.437 Å), and is 10.9 Å thick, with its lowest 50% of atoms held and Si outermost. In rev-vdW-DF2 it had the lowest surface energy of 18 endings of 9 low-index faces that aren't polar, each in its smallest cell, at chemical potentials midway between those of the film's equilibria with its two neighbouring solids. In rev-vdW-DF2's tests of this slab with Cl, CO and an adatom, a finer k-mesh than the energies' moved an energy of adsorption by up to 0.02 eV (2.5%), a wider cell (where the site was the same) by 0.009 eV (1.1%), and more held layers by 0.01 eV (1.2%), where the percentages are of those energies' mean size.", "method": "Plane-wave PAW DFT in our DFT code. rev-vdW-DF2 made the structures and vibrations, from starts that learned potentials proposed, and r²SCAN+rVV10, optB88-vdW and RPBE are single points on those structures. optB88-vdW is close kin to rev-vdW-DF2, so their agreement shows little. RPBE has no dispersion, so it binds large fragments too weakly, to the slab and to each other. A star marks what is adsorbed. Energies are electronic, with no zero-point energy unless they say so. PET-MAD ran with D3 dispersion. The slab is Ni36Si72, with its lowest 54 atoms held, in a cell of 1.15 nm² by 30 Å, with a dipole correction. Its k-mesh is 2×2 shifted for structures and 3×3 shifted for energies, which are extrapolated from a Gaussian smearing of 0.2 eV. Each energy had a search for lower electronic states. rev-vdW-DF2's also tested for a magnet, and the other methods have spin only where it found one. But r²SCAN+rVV10, which favours magnets, was tried with spin on this layer in any case. In a bond or a structure the slab's atoms are marked (s) and the layer's (l), and z is from the slab's highest atom under the layer alone. Atoms count as bonded within 1.22 times the sum of their covalent radii plus 0.1 Å, and hollows of different stacking aren't told apart. Wavenumbers are with the slab held still, so by the reduced mass the stretch of a bond to one of its atoms is too low, by up to about half where that atom is much the lighter. The layer is held still too, so the stretch of a heavy atom's bond to one of its light atoms can be several times too low. The layer serves as the surface. Its atoms stay near their places in the lowest arrangement found in which all touch the slab, and none of the slab's moves by over about 1.8 Å. Each energy is taken against that layer alone. Whatever the equation names is added to the whole layer. Whether such a layer would form, or last at a process's temperature, isn't tested here.", "the_layer_alone_in_rev-vdW-DF2": {"copies_by_their_bonds": {"Ni to 3 Ni and 4 Si": 9, "Ni to 1 Ni and 3 Si": 9}, "contacts_of_bonding_length_between_copies": {"Ni–Ni": 27}, "it_rebuilds_the_face": "It moves atoms of the slab by up to about 1.4 Å."}, "known_errors": ["Against 9 binding energies of H, O and small molecules on Ru, Rh and Ir, derived from measurements, the mean absolute error was 0.33 eV (29% of the mean size) in rev-vdW-DF2, 0.49 (43%) in r²SCAN+rVV10, 0.33 (29%) in optB88-vdW and 0.29 (25%) in RPBE. In rev-vdW-DF2, all of them were too strong. RPBE's error is mostly that of NH₃ and two alkanes, which it binds too weakly or not at all. In rev-vdW-DF2, 7 differences between them of over 0.2 eV (0.61 on average) were 25% off, and 100% had the right sign. So rev-vdW-DF2 missed our pass mark (0.2 eV and 25%, with differences under 50% off and 85% right in sign). Trends between faces are barely tested. No measured case had a halogen, a precursor or a large ligand, or was on Mo or a compound.", "In all 26 whole reactions that were checked against tabulated enthalpies (of metal halides, carbonyls and RuO₄), all four methods put the way from the gaseous precursor to the film too far uphill, by a mean 1.6 to 1.9 eV a molecule (47% to 57% of the mean size). Their spread doesn't show this error, and how it's shared among the steps is unknown.", "That check is of clean faces. Among spectators only two values were checked, water's binding among O on Ru and CO's barrier to burning among O on Rh (with 0.44 of a layer, against the measured 0.5), and the mean absolute error was 0.18 eV (20% of the mean size) in rev-vdW-DF2, 0.33 (37%) in r²SCAN+rVV10, 0.18 (21%) in optB88-vdW and 0.27 (30%) in RPBE. These are too few for a pass.", "A lower arrangement may exist. A fragment that is no step's reactant has seldom had such a start.", "Of 161 random states and tops on covered faces, a search twice as long from another seed found one lower by over 0.1 eV for 29 (18%), by 1.12 eV at most, and only a higher one for 25. It found one for 1 of the 2 that had none.", "In 14 random cases with no spin in the narrower cells, VASP's r²SCAN+rVV10 gave the saddles' heights over their two ends within 0.008 eV of this program's on average (1.0% of their mean size), and 0.04 eV at worst."], "search": "The learned potential PET-MAD relaxed 112 starts, and then 96 changes to the lowest. Another learned potential relaxed the lowest again, with more starts. DFT relaxed 5 of the proposed structures.", "reaction": "Ni(solid) + 5 CH4(g) → Ni(Cp)* + 7.5 H2(g)", "its_energy_eV": {"covered": {"rev-vdW-DF2": 4.69, "r²SCAN+rVV10": 5.27, "optB88-vdW": 4.71, "RPBE": 6.03, "range": "1.34 eV, 26% of their mean size (0.58 eV without RPBE)", "signs": "agree"}, "clean": {"rev-vdW-DF2": 4.63, "r²SCAN+rVV10": 5.27, "optB88-vdW": 4.64, "RPBE": 5.94}}, "rise_from_the_clean_face_eV": {"rev-vdW-DF2": 0.06, "r²SCAN+rVV10": 0.01, "optB88-vdW": 0.08, "RPBE": 0.09, "range": "0.08 eV, of values near zero (0.07 eV without RPBE)", "signs": "too near zero to tell"}, "in_rev-vdW-DF2": {"bonded": "Ni to 4 Ni and 1 Si", "bonded_on_the_clean_face": "Ni to 3 Ni and 4 Si; C to 1 Si", "bonds_to_the_slab_Å": {"Ni1–Si(s)": [2.39], "Ni1–Ni(l)": [2.41, 2.47, 2.47, 2.62]}, "own_bonds_Å": {"Ni1–C2": 2.08, "Ni1–C4": 2.14, "C2–C4": 1.43, "Ni1–C6": 2.19, "C4–C6": 1.44, "Ni1–C8": 2.14, "C6–C8": 1.44, "Ni1–C10": 2.08, "C2–C10": 1.44, "C8–C10": 1.43}, "bader_charge_e": -0.02, "bader_charges_e": {"Ni1": 0.2, "C2": -0.1, "C4": -0.09, "C6": -0.16, "C8": -0.1, "C10": -0.1}, "work_function_eV": {"the_layer_alone": 4.96, "with_it": 4.38}, "wavenumbers_cm-1": "59 65 66 125 144 151 270 283 360 558 564 697 789 795 806 809 862 878 970 983 1028 1039 1092 1231 1305 1322 1392 1393 3032 3129 3132 3144 3155", "structure_Å": "Ni1 0.00 0.00 1.78; C2 -0.59 -0.50 3.71; H3 -1.63 -0.65 4.01; C4 0.31 -1.50 3.27; H5 0.08 -2.56 3.16; C6 1.58 -0.89 2.99; H7 2.53 -1.42 2.85; C8 1.44 0.51 3.27; H9 2.23 1.26 3.17; C10 0.11 0.76 3.71; H11 -0.30 1.72 4.01; Si(s) -1.72 0.99 0.45; Ni(l) 0.13 -0.07 -0.63; Ni(l) 0.24 2.14 0.56; Ni(l) -1.73 -1.27 0.56; Ni(l) 2.05 -1.18 0.66"}, "notes": ["Ni(Cp)* is bound differently on the clean face (Ni to 3 Ni and 4 Si; C to 1 Si), so the two faces' values are of unlike states."], "run_times": ["a search for a fragment's layers with the learned potential PET-MAD (135 atoms): 3,081 s on 16 vCPUs (AMD EPYC).", "anneals by molecular dynamics, and relaxations with a learned potential, and not DFT (126 atoms): 50 s on one shared H100.", "relaxations with a learned potential, and not DFT, 2 runs (126 to 137 atoms): 1 to 12 s each on one shared H100.", "rev-vdW-DF2 relaxation of a slab in our DFT code, 8 runs (126 to 137 atoms): 175 to 1,147 s each on 16 vCPUs (AMD EPYC, Intel Xeon).", "rev-vdW-DF2 single point on a slab in our DFT code, with a search for lower electronic states, 4 runs (126 to 137 atoms): 41 to 895 s each on 16 vCPUs (AMD EPYC, Intel Xeon).", "a search for a fragment's poses with the learned potential PET-MAD (137 atoms): 1,061 s on 16 vCPUs (Intel Xeon).", "r²SCAN+rVV10 single point on a slab in our DFT code, with a search for lower electronic states, 2 runs (126 to 137 atoms): 452 to 965 s each on 16 vCPUs (Intel Xeon).", "optB88-vdW single point on a slab in our DFT code, with a search for lower electronic states, 2 runs (126 to 137 atoms): 81 to 110 s each on 16 vCPUs (AMD EPYC, Intel Xeon).", "RPBE single point on a slab in our DFT code, with a search for lower electronic states, 2 runs (126 to 137 atoms): 60 to 66 s each on 16 vCPUs (AMD EPYC).", "r²SCAN+rVV10 single point on a slab in our DFT code, with a search for lower electronic states, 2 runs (126 to 137 atoms): 729 to 1,107 s each on 32 vCPUs (Intel Xeon).", "rev-vdW-DF2 force constants of an adsorbate by finite differences in our DFT code, 2 runs (137 atoms): 1,431 to 1,474 s each on 16 vCPUs (Intel Xeon)."]}